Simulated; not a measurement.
{"formula": "Sr12Bi4PN3", "space_group": "Im-3m", "property": "electric field gradients and quadrupole couplings", "method": {"name": "r²SCAN+rVV10", "program": "dft", "known_error": "In our tests on 74 crystals, 83 quadrupole couplings of various elements lay typically 10% from the measured ones, and within 25% four times in five, though small ones can be far off."}, "notes": ["The gradients are for atoms at rest. Vzz is the tensor's principal value of largest size. A coupling is the size of eQVzz/h, for the isotope's tabulated quadrupole moment Q (Stone, IAEA, INDC(NDS)-0833, 2021, and for Bi arXiv:2503.19488). A site's number counts its element's sites in the structure's order. The gradients are calculated with harder PAW data than usual, which can change the gradients at elements other than Bi by about a tenth.", "Spin–orbit coupling is left out, which can move the gradients at and beside Bi. In our tests it moved some heavy elements' by next to nothing, and Bi's in Bi₂Se₃ by over half.", "The remaining notes are on the crystal's structure and ground state.", "The ground state's two gaps alone don't show whether spin–orbit coupling has inverted the bands.", "Without spin–orbit coupling, the gap in r²SCAN+rVV10 of a compound of Pb, Bi or Po can be far wider than the real one, as it is in PbTe and Bi₂Te₃.", "With spin–orbit coupling a gap in r²SCAN+rVV10 is usually too narrow, unless the bands are inverted, so it needn't be nearer the real one than the gap without."], "structure": {"cell": {"a": 10.656}, "sites": [["Sr", "12d", 0.25, 0, 0.5], ["Sr", "12e", 0.2653, 0, 0], ["Bi", "8c", 0.25, 0.25, 0.25], ["P", "2a", 0, 0, 0], ["N", "6b", 0, 0.5, 0.5]], "relaxed_in": "r²SCAN+rVV10", "starting_structure": "a calculated one from the Alexandria database"}, "values": {"sites": {"Sr1": {"Vzz_1e21_V_per_m2": -17.2, "asymmetry": 0.0, "isotope": "87Sr", "quadrupole_coupling_size_MHz": 127, "highest_NQR_line_MHz": 21.1}, "Sr2": {"Vzz_1e21_V_per_m2": -22.2, "asymmetry": 0.0, "isotope": "87Sr", "quadrupole_coupling_size_MHz": 164, "highest_NQR_line_MHz": 27.3}, "Bi": {"Vzz_1e21_V_per_m2": -8.75, "asymmetry": 0.0, "Vzz_axis": "along ⟨111⟩", "isotope": "209Bi", "quadrupole_coupling_size_MHz": 89.3, "highest_NQR_line_MHz": 14.9}, "P": {"Vzz_1e21_V_per_m2": 0.0}, "N": {"Vzz_1e21_V_per_m2": -1.76, "asymmetry": 0.0, "isotope": "14N", "quadrupole_coupling_size_MHz": 0.872, "highest_NQR_line_MHz": 0.654}}}, "ground_state": {"method": "r²SCAN+rVV10", "program": "dft", "energy_above_hull_meV_per_atom": 39, "magnetic_order": "none"}, "notes_on_the_results": {"notes": ["Among the atoms of Bi, Vzz lies along 4 different directions.", "By Löwdin's projections, Bi's p orbital along the axis of Vzz holds 1.32 electrons, and the two across it 1.29 each on average. These counts move charge from anions to cations, so they compare only between sites with like neighbours, and to about 0.03 electron. In our tests an imbalance of under 0.2 electron followed the gradient poorly."]}, "run_times": {"this_property": ["r²SCAN+rVV10 single point with electric field gradients (20 atoms, 4×4×4 k-mesh, 800 eV cutoff): 44 s on 4 vCPUs (AMD EPYC).", "r²SCAN+rVV10 single point (20 atoms, 4×4×4 k-mesh): 29 s on 4 vCPUs (AMD EPYC).", "Together these used 4.9 vCPU-minutes."]}}